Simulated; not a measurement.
{"formula": "Ti6Sn5", "space_group": "P6_3/mmc", "property": "vacancy", "of": {"defect": "Ti vacancy", "charge": 0}, "method": {"name": "r²SCAN supercell, relaxed in a fixed cell", "program": "dft", "known_error": "In 25 pure metals the vacancy's energy was 0.3 eV from the measured one on average and up to 1.1 eV off; no alloy or metallic compound was checked, and of magnetic compounds only two oxides, whose O vacancies were 0.3 and 0.9 eV too high."}, "notes": ["An element's sites are numbered in the order in which the structure lists them.", "The values leave out spin–orbit coupling."], "caution": "The crystal's structure or ground state is in some doubt; see the notes after the results.", "values": {"formation_energy_with_its_atom_put_in_its_element_eV": null, "element_as": null, "change_of_net_moment_muB": null}, "structure": {"cell": {"a": 9.265, "c": 5.7}, "sites": [["Ti", "6g", 0.5, 0, 0], ["Ti", "6h", 0.1561, 0.3122, 0.25], ["Sn", "2a", 0, 0, 0], ["Sn", "2c", "1/3", "2/3", 0.25], ["Sn", "6h", 0.7954, 0.5908, 0.25]], "relaxed_in": "r²SCAN", "starting_structure": "a measured one from the Crystallography Open Database"}, "ground_state": {"method": "r²SCAN", "program": "dft", "energy_above_hull_meV_per_atom": 0, "magnetic_order": "antiferromagnetic", "kind_of_order_is_decided_in_this_method": false}, "notes_on_the_results": {"notes": ["Its energy isn't settled. It changes the moments of atoms over 5.1 Å away by up to 0.5 μB, so the supercell has left the crystal's magnetic state. In a supercell of 88 atoms that repeats every 10.9 Å, the calculation gave 1.54 eV for the vacancy on Ti2, against ω-Ti (space group P6/mmm, lower in r²SCAN than its usual form). The cell's net moment changed by 3.21 μB. A lone vacancy's energy in this crystal may be very different, so nothing here counts as a value. A learned potential (PET-OMat) gave DFT its first guess.", "The remaining notes are on the crystal's structure and ground state.", "Learned potentials relaxed some other structures of this formula and put them higher, and DFT didn't calculate them, so one may still be lower.", "The magnetic order is undecided, since the lowest states are too close to rank with confidence. DFT often gives a metal weak moments that the real one lacks, so this one's may not be real."]}, "run_times": {"this_property": ["The learned potential PET-OMat, relaxations of a supercell with a vacancy (87 atoms, 6 defect positions): 58 s on 16 vCPUs (Intel Xeon).", "r²SCAN relaxation in a fixed cell, 3 runs (16 k-points, spin-polarised): from 86 min (87 atoms, 4 steps) to 2.5 h (88 atoms, 5 steps) on 16 vCPUs (AMD EPYC), summing to 5.4 h.", "r²SCAN relaxation in a fixed cell, 4 runs (87 atoms, 16 k-points, spin-polarised): from 2.8 h (4 steps) to 4.2 h (3 steps) on 32 vCPUs, summing to 13 h.", "r²SCAN relaxation in a fixed cell, with its SCF unconverged, 4 runs (87 atoms, 16 k-points, spin-polarised): 59 to 82 min each on 16 vCPUs (AMD EPYC), summing to 4.7 h.", "r²SCAN single point, 5 runs (spin-polarised): from 7.5 min (44 atoms, 32 k-points) to 88 min (87 atoms, 16 k-points) on 16 vCPUs, summing to 3.0 h.", "r²SCAN single point, 7 runs (87 atoms, spin-polarised): from 60 min to 4.0 h (both of those: 96 k-points) on 32 vCPUs, summing to 16 h.", "r²SCAN single point, with its SCF unconverged, 3 runs (87 atoms, 16 k-points, spin-polarised): 42 to 46 min each on 16 vCPUs (AMD EPYC), summing to 2.2 h.", "r²SCAN single point, unfinished, 2 runs (87 atoms, 96 k-points, spin-polarised): 5.0 h each on 32 vCPUs (AMD EPYC).", "Together these used 1494 vCPU-hours.", "Its runs, timed or not, include those on the perfect crystal, but not any shared ones behind its element's energy."]}}